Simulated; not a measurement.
{"formula": "BaEu2PtO5", "space_group": "P-4b2", "property": "phonon spectrum", "method": {"name": "harmonic phonons by finite displacements in r²SCAN", "program": "The DFT code for the forces and phonopy 4.13 for the interpolation, with our own scripts for the force constants and sums", "known_error": "In our tests on crystals that r²SCAN makes magnetic metals, the highest optical frequency at Γ, without any longitudinal shift, was typically 4% from the measured one and at worst 19% (12 crystals), but it gave a stable ferromagnet (hcp Co) a large imaginary mode in two programs."}, "notes": ["The force constants are from frozen waves at 6 distinct wavevectors, on a superlattice that is at least 11 Å across.", "The electrons are smeared by 0.15 eV, which weakens any anomaly that comes from the Fermi surface.", "The sums over the modes are given whether or not the crystal survives to each temperature, and leave out anharmonicity, thermal expansion, the electrons' part and the spins' part.", "The k-points can move a metal's low modes far: in our tests a denser mesh raised one by half in one metal, and made a large imaginary one real in another.", "An instability that the Fermi surface causes between the calculated wavevectors could be missed, as could a weak one to a uniform strain.", "The Debye temperature is that of a Debye spectrum with the same mean frequency, and can lie far from the usual one, which rests on the sound waves.", "The dispersion's lines are in the reciprocal axes of the conventional cell, and run from Γ up to the wave that doubles the primitive cell. A point with * is interpolated, which is least sure for the lowest branches, and can make a real mode imaginary.", "The values leave out spin–orbit coupling.", "The remaining notes are on the crystal's structure and ground state.", "r²SCAN can make the volume of a compound of divalent Eu 5% too small. It also binds trivalent Eu too weakly, by about 0.6 eV for each Eu atom beyond its usual error, in our test against measurement.", "r²SCAN can choose the wrong magnetic order in a metal."], "caution": "Some of these results are doubtful; see the notes after them.", "values": {"has_imaginary_modes": false, "highest_frequency_cm-1": 652, "optical_frequencies_at_gamma_cm-1": [69, 80, 80, 82, 83, 93, 93, 104, 107, 107, 114, 114, 122, 122, 131, 138, 142, 142, 143, 143, 165, 165, 171, 196, 211, 211, 212, 229, 229, 254, 255, 258, 303, 303, 311, 311, 325, 330, 341, 341, 343, 374, 374, 588, 590, 616, 616, 622, 622, 630, 652], "frequencies_at_zone_boundary_cm-1": {"X": [56, 56, 58, 58, 88, 88, 89, 89, 93, 93, 104, 104, 111, 111, 113, 113, 126, 126, 130, 130, 134, 134, 156, 156, 181, 181, 184, 184, 189, 189, 240, 240, 254, 254, 312, 312, 315, 315, 320, 320, 330, 330, 344, 344, 361, 361, 588, 588, 616, 616, 619, 619, 642, 642], "Z": [61, 61, 66, 66, 67, 69, 82, 82, 89, 99, 101, 101, 109, 114, 114, 129, 133, 134, 143, 143, 148, 148, 150, 150, 158, 160, 194, 196, 196, 206, 264, 271, 271, 275, 275, 287, 287, 299, 306, 306, 310, 344, 356, 359, 367, 367, 581, 581, 602, 604, 615, 637, 642, 642], "M": [66, 66, 76, 76, 78, 78, 82, 82, 98, 98, 102, 102, 104, 104, 109, 109, 132, 132, 134, 134, 140, 140, 159, 159, 161, 161, 161, 161, 166, 166, 276, 276, 293, 293, 300, 300, 303, 303, 329, 329, 332, 332, 337, 337, 353, 353, 588, 588, 615, 615, 619, 619, 641, 641], "A": [71, 71, 79, 79, 82, 82, 92, 92, 98, 98, 99, 99, 104, 104, 124, 124, 140, 140, 141, 141, 158, 158, 178, 178, 181, 181, 200, 200, 205, 205, 220, 220, 251, 251, 287, 287, 287, 287, 317, 317, 348, 348, 350, 350, 364, 364, 582, 582, 602, 602, 630, 630, 640, 640], "R": [72, 72, 73, 73, 79, 79, 82, 82, 100, 100, 104, 104, 106, 106, 124, 124, 125, 125, 146, 146, 152, 152, 170, 170, 178, 178, 190, 190, 198, 198, 240, 240, 257, 257, 284, 284, 290, 290, 330, 330, 343, 343, 345, 345, 363, 363, 582, 582, 602, 602, 626, 626, 643, 643]}, "dispersion_cm-1": {"(ζ, 0, 0)": {"ζ = 0": [0, 0, 0, 69, 80, 80, 82, 83, 93, 93, 104, 107, 107, 114, 114, 122, 122, 131, 138, 142, 142, 143, 143, 165, 165, 171, 196, 211, 211, 212, 229, 229, 254, 255, 258, 303, 303, 311, 311, 325, 330, 341, 341, 343, 374, 374, 588, 590, 616, 616, 622, 622, 630, 652], "ζ = 1/4*": [29, 33, 54, 70, 77, 83, 84, 86, 94, 96, 99, 105, 108, 111, 113, 118, 123, 130, 135, 136, 139, 142, 154, 159, 168, 174, 190, 192, 201, 207, 232, 235, 250, 260, 280, 309, 310, 314, 318, 327, 330, 335, 335, 343, 368, 371, 588, 589, 616, 616, 620, 620, 634, 649], "ζ = 1/2": [56, 56, 58, 58, 88, 88, 89, 89, 93, 93, 104, 104, 111, 111, 113, 113, 126, 126, 130, 130, 134, 134, 156, 156, 181, 181, 184, 184, 189, 189, 240, 240, 254, 254, 312, 312, 315, 315, 320, 320, 330, 330, 344, 344, 361, 361, 588, 588, 616, 616, 619, 619, 642, 642]}, "(ζ, ζ, 0)": {"ζ = 0": [0, 0, 0, 69, 80, 80, 82, 83, 93, 93, 104, 107, 107, 114, 114, 122, 122, 131, 138, 142, 142, 143, 143, 165, 165, 171, 196, 211, 211, 212, 229, 229, 254, 255, 258, 303, 303, 311, 311, 325, 330, 341, 341, 343, 374, 374, 588, 590, 616, 616, 622, 622, 630, 652], "ζ = 1/4*": [39, 40, 71, 72, 75, 84, 86, 89, 91, 98, 104, 104, 105, 110, 112, 115, 122, 130, 133, 134, 137, 148, 158, 162, 164, 165, 167, 191, 191, 191, 239, 252, 267, 277, 281, 306, 315, 317, 325, 327, 328, 329, 331, 346, 360, 369, 588, 589, 616, 616, 619, 620, 636, 647], "ζ = 1/2": [66, 66, 76, 76, 78, 78, 82, 82, 98, 98, 102, 102, 104, 104, 109, 109, 132, 132, 134, 134, 140, 140, 159, 159, 161, 161, 161, 161, 166, 166, 276, 276, 293, 293, 300, 300, 303, 303, 329, 329, 332, 332, 337, 337, 353, 353, 588, 588, 615, 615, 619, 619, 641, 641]}, "(0, 0, ζ)": {"ζ = 0": [0, 0, 0, 69, 80, 80, 82, 83, 93, 93, 104, 107, 107, 114, 114, 122, 122, 131, 138, 142, 142, 143, 143, 165, 165, 171, 196, 211, 211, 212, 229, 229, 254, 255, 258, 303, 303, 311, 311, 325, 330, 341, 341, 343, 374, 374, 588, 590, 616, 616, 622, 622, 630, 652], "ζ = 1/4*": [33, 33, 67, 68, 76, 79, 79, 89, 89, 97, 100, 100, 107, 113, 114, 114, 133, 133, 133, 138, 153, 153, 158, 165, 165, 168, 179, 179, 201, 202, 261, 265, 266, 266, 267, 293, 293, 308, 308, 309, 316, 345, 349, 352, 371, 371, 593, 593, 594, 595, 624, 637, 637, 646], "ζ = 1/2": [61, 61, 66, 66, 67, 69, 82, 82, 89, 99, 101, 101, 109, 114, 114, 129, 133, 134, 143, 143, 148, 148, 150, 150, 158, 160, 194, 196, 196, 206, 264, 271, 271, 275, 275, 287, 287, 299, 306, 306, 310, 344, 356, 359, 367, 367, 581, 581, 602, 604, 615, 637, 642, 642]}}, "density_of_states": {"bin_width_cm-1": 40, "percent_of_modes": [1, 8, 20, 14, 11, 4, 5, 9, 10, 3, 0, 0, 0, 0, 5, 7, 2]}, "mean_frequency_cm-1": 251, "mean_frequency_by_element_cm-1": {"Ba": 90, "Eu": 127, "Pt": 156, "O": 352}, "debye_temperature_of_the_mean_frequency_K": 481, "widest_gap_cm-1": 207, "branch_groups": [{"branches": 46, "range_cm-1": [0, 374], "kinetic_energy_percent": {"O": 49, "Eu": 26, "Ba": 13, "Pt": 12}}, {"branches": 8, "range_cm-1": [581, 652], "kinetic_energy_percent": {"O": 96}}], "zero_point_energy_meV_per_atom": 46.7, "vibrational_free_energy_meV_per_atom": {"50 K": 46, "100 K": 43, "200 K": 28, "298 K": 3, "600 K": -113, "1000 K": -323}, "vibrational_entropy_J_per_K_mol_atoms": {"50 K": 2.8, "100 K": 9.2, "200 K": 20.1, "298 K": 28.2, "600 K": 44.2, "1000 K": 56.6}, "isochoric_heat_capacity_J_per_K_mol_atoms": {"50 K": 5.9, "100 K": 12.5, "200 K": 18.8, "298 K": 21.4, "600 K": 23.9, "1000 K": 24.5}, "isochoric_specific_heat_at_298_K_J_per_g_K": 0.269, "mean_on_site_force_constant_N_per_m": {"Ba": 73, "Eu": 166, "Pt": 445, "O": 144}, "rms_displacement_along_one_axis_at_298_K_Å": {"Ba": 0.091, "Eu": 0.071, "Pt": 0.062, "O": 0.098}, "rms_displacement_along_one_axis_at_0_K_Å": {"Ba": 0.038, "Eu": 0.032, "Pt": 0.028, "O": 0.063}, "rms_displacement_by_axis_at_298_K_Å": {"Ba": {"c": 0.098, "perpendicular to c": 0.087}, "Eu": {"c": 0.072, "perpendicular to c": 0.071}, "Pt": {"c": 0.055, "perpendicular to c": 0.065}, "O": {"c": 0.094, "perpendicular to c": 0.1}}}, "structure": {"cell": {"a": 6.7, "c": 5.905}, "sites": [["Ba", "2a", 0, 0, 0], ["Eu", "4h", 0.1767, 0.6767, 0.5], ["Pt", "2c", 0, 0.5, 0], ["O", "2b", 0, 0, 0.5], ["O", "8i", 0.1392, 0.3571, 0.2495]], "relaxed_in": "r²SCAN", "starting_structure": "a measured one from the Crystallography Open Database"}, "ground_state": {"method": "r²SCAN", "program": "dft", "energy_above_hull_meV_per_atom": 0, "magnetic_order": "ferromagnetic"}, "notes_on_the_results": {"notes": ["The zone's boundary is listed only where a wave doubles the cell. The softest mode there has 39% of its kinetic energy on Eu, 36% on Ba and 17% on Pt, and moves the atoms mostly along c. Ba moves furthest.", "It's calculated as a metal, without LO–TO splitting, so if the real crystal has a gap, the top of each band of modes may be too low.", "The forces are those of its calculated ferromagnetic order at 0 K.", "The remaining notes are on the crystal's structure and ground state.", "The crystal's structure is within 0.1 Å of space group P4/mbm.", "Its Eu has a moment of about 6 μB, which marks it as trivalent, or nearly so. The real trivalent ion has no moment in its ground state, since its orbital moment, which is left out here, cancels its spin. r²SCAN also puts its one empty majority-spin 4f level at or just above the Fermi level, which closes any real gap or makes it far too narrow.", "r²SCAN puts europium's filled 4f states too high, which often closes a gap, and then makes its magnetic order unreliable. In that functional the crystal's electrons nearly fill whole bands, so the real one may well be a semiconductor."]}, "run_times": {"this_property": ["r²SCAN single point, 68 runs (spin-polarised): from 42 s (18 atoms, 192 k-points) to 4.8 min (36 atoms, 96 k-points) on 16 vCPUs, summing to 2.5 h.", "phonopy, phonon spectrum and thermal properties from given force constants (18 atoms): 2 s on 4 vCPUs (AMD EPYC).", "phonopy, phonon density of states from given force constants (18 atoms): 1 s on 4 vCPUs (AMD EPYC).", "phonopy, phonon dispersion from given force constants (18 atoms): 1 s on 4 vCPUs (AMD EPYC).", "Together these used 40 vCPU-hours."]}}